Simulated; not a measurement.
{"formula": "CuSc0.9Ga0.1O2", "space_group": "R-3m", "property": "random alloy", "of": {"alloy": "CuSc1-xGaxO2", "x": 0.1}, "method": {"name": "r²SCAN on a special quasirandom cell of 120 atoms, at 0 K and without the entropy of mixing; the gap is HSE06's without spin–orbit coupling, self-consistent on one k-point, plus what a dense mesh adds in the end members, and with degenerate band edges averaged", "program": "The DFT code, and icet 4.0 for the arrangement", "known_error": "In our tests on 80 compounds of Cu or Ag, HSE06 missed the measured gap by 0.35 eV on average, and was usually too narrow."}, "notes": ["In our tests two codes' mixing energies differed by up to 1.3 meV per atom, which here would be 0.06 eV in the interaction parameter.", "The cell holds only 3 Ga atoms, so it is a rough stand-in for a random alloy, above all for the bowing.", "The distances are means over each shared site's 6 nearest atoms.", "The formation energy is relative to fcc Cu, hcp Sc (ferromagnetic in r²SCAN, unlike the real metal; the moments lower that metal by about 40 meV per Sc atom), α-Ga and O₂ molecules.", "r²SCAN binds monovalent Cu in oxides too weakly against divalent Cu and the metal, by about 0.1 eV for each Cu atom in our test against measurement. So it makes Cu₂O unstable against CuO and Cu, though the real one is stable.", "Coordinates of k are in the reciprocal axes of the conventional cell."], "structure": {"cell": {"a": 3.192, "c": 17.039}, "sites": [["Cu", "3a", 0, 0, 0], [{"Sc": 0.9, "Ga": 0.1}, "3b", 0, 0, 0.5], ["O", "6c", 0, 0, 0.107]], "relaxed_in": "r²SCAN", "starting_structure": "one between the relaxed CuScO2 and CuGaO2, both begun in the structure of CuScO2, which is a measured one from the Crystallography Open Database"}, "values": {"band_gap_eV": 3.6, "band_gap_with_spin_orbit_eV": 3.59, "gap_type": "indirect", "valence_top_at": "near k = (0.32, 0.33, 0.34)", "conduction_bottom_at": "zone-boundary point k = (0.5, 0, 0.5)", "least_direct_gap_eV": 3.68, "gaps_to_the_conduction_edge_at_other_points_eV": {"Γ": 3.76}, "bowing_at_this_x_eV": 0.27, "end_members_gaps_in_this_structure_eV": {"CuScO2": 3.6, "CuGaO2": 2.45}, "mixing_energy_meV_per_atom": 9.5, "interaction_parameter_eV_per_shared_site": 0.422, "formation_energy_eV_per_atom": -2.474, "density_g_per_cm3": 4.74, "volume_Å3_per_atom": 12.53, "volume_above_vegards_law_percent": 0.1, "mean_nearest_neighbour_distances_Å": {"Sc–O": 2.11, "Ga–O": 2.01}}, "ground_state": {"method": "r²SCAN", "program": "dft", "energy_above_hull_meV_per_atom": 20}, "notes_on_the_results": {"notes": ["The bowing is of the gap from near k = (0.32, 0.33, 0.34) to zone-boundary point k = (0.5, 0, 0.5), which is 3.60 eV in CuScO2 and 3.82 in CuGaO2.", "Among measured and predicted phases the hull is of Sc2O3 (Ia-3), CuO (C2/c), Cu and CuGaO2 (R-3m), and lies 10 meV per atom below the end members in this structure, from which the mixing energy is taken.", "The structure is the supercell's average, in CuScO2's symmetry, and the atoms lie up to 0.13 Å from its sites. A learned potential took the relaxation's first steps, and DFT finished it."]}, "run_times": {"this_property": ["r²SCAN single point, 2 runs (4 atoms): 4 s (196 k-points, spin-polarised) and 4 s (864 k-points) on 4 vCPUs (AMD EPYC).", "r²SCAN relaxation (4 atoms, 196 k-points, 5 steps): 4 s on 4 vCPUs (AMD EPYC).", "r²SCAN single point with band energies, 3 runs (4 atoms, 196 k-points): from 3 s (bands at 31 k-points) to 4 s (bands at 150 k-points) on 4 vCPUs (AMD EPYC), summing to 10 s.", "The learned potential PET-MAD, first guess at the structure, which DFT may not use (4 atoms): 11 s on 4 vCPUs (AMD EPYC).", "r²SCAN single point, 5 runs (4 atoms): from 5 s (256 k-points, spin-polarised) to 7 s (240 k-points) on 4 vCPUs (AMD EPYC), summing to 30 s.", "r²SCAN relaxation, 3 runs (4 atoms): from 5 s (196 k-points, 2 steps) to 7 s (256 k-points, 5 steps) on 4 vCPUs (AMD EPYC), summing to 18 s.", "r²SCAN relaxation (120 atoms, 2×2×2 k-mesh, 4 steps): 86 s on 16 vCPUs (AMD EPYC).", "r²SCAN single point with band energies, 4 runs (4 atoms): from 4 s (256 k-points, bands at 25 k-points) to 7 s (256 k-points, bands at 155 k-points) on 4 vCPUs (AMD EPYC), summing to 21 s.", "r²SCAN single point with band energies (120 atoms, 1 k-point, bands at 25 k-points): 2.7 min on 16 vCPUs (AMD EPYC).", "The learned potential PET-MAD, relaxations of the shaken end members, with the choice of their supercell (120 atoms): 66 s on 4 vCPUs (AMD EPYC).", "HSE06 single point with band energies, 4 runs (4 atoms, bands at 7 k-points): from 8 s (30 k-points) to 15 s (432 k-points) on 16 vCPUs (AMD EPYC), summing to 44 s.", "icet and the learned potential PET-MAD, search for a special quasirandom structure, and its relaxation to start DFT from (120 atoms): 71 s on 4 vCPUs (AMD EPYC).", "r²SCAN+SOC single point with band energies, 2 runs (4 atoms, 30 k-points, bands at 7 k-points): 6 to 7 s each on 4 vCPUs (AMD EPYC).", "HSE06 single point with unfolded bands (120 atoms, 1 k-point, bands at 6 k-points): 76 min on 16 vCPUs (AMD EPYC).", "Together these used 22 vCPU-hours.", "Its runs, timed or not, include those on its pure end members."]}}